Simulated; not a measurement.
{"formula": "Ca3Au4Zn2", "space_group": "C2/m", "property": "Bader charges", "method": {"name": "r²SCAN, with Bader's analysis of the density", "program": "our DFT code", "known_error": "In our tests on over 100 crystals, our DFT code's and VASP's mean charges of an element differed by 0.01 e in the median, and by about 0.3 e at most, in perchlorates, where our DFT code's match a calculation with all the electrons."}, "notes": ["Sites are numbered by element in the order of the structure's list, and are given only where an element's atoms differ by 0.05 e or more.", "A Bader charge is not an oxidation state: in a salt it's usually smaller, and in an alloy it also counts how the atoms share the space.", "Our own script averages the atoms' charges, and gives any maximum of the density on a bond between two like atoms of a non-metal or metalloid to those atoms.", "Electrons between the atoms, as in an electride, count as an atom's unless the density has a maximum there.", "The values leave out spin–orbit coupling."], "structure": {"cell": {"a": 10.801, "b": 4.531, "c": 8.741, "beta": 112.93}, "sites": [["Ca", "2a", 0, 0, 0], ["Ca", "4i", 0.359, 0, 0.3101], ["Au", "4i", 0.0876, 0, 0.4112], ["Au", "4i", 0.281, 0, 0.9264], ["Zn", "4i", 0.3393, 0, 0.6684]], "relaxed_in": "r²SCAN", "starting_structure": "a calculated one from the Open Quantum Materials Database"}, "values": {"mean_charges_e": {"Ca": 1.44, "Au": -1.13, "Zn": 0.11}, "charges_of_unlike_sites_e": {"Au1": -1.17, "Au2": -1.09}, "mean_basin_volumes_Å3": {"Ca": 14.0, "Au": 30.0, "Zn": 17.5}}, "ground_state": {"method": "r²SCAN", "program": "our DFT code", "energy_above_hull_meV_per_atom": 2, "magnetic_order": "none"}, "run_times": {"this_property": ["Our DFT code, r²SCAN single point with Bader charges (9 atoms, 480 k-points): 13 s on 16 vCPUs (AMD EPYC)."]}}